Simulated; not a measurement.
{"formula": "CuVO(SeO3)2", "space_group": "P2_1/c", "property": "Bader charges", "method": {"name": "r²SCAN+rVV10, with Bader's analysis of the density", "program": "our DFT code", "known_error": "In our tests on over 100 crystals, our DFT code's and VASP's mean charges of an element differed by 0.01 e in the median, and by about 0.3 e at most, in perchlorates, where our DFT code's match a calculation with all the electrons."}, "notes": ["Sites are numbered by element in the order of the structure's list, and are given only where an element's atoms differ by 0.05 e or more.", "A Bader charge is not an oxidation state: in a salt it's usually smaller, and in an alloy it also counts how the atoms share the space.", "Our own script averages the atoms' charges, and gives any maximum of the density on a bond between two like atoms of a non-metal or metalloid to those atoms.", "The remaining notes are on the crystal's structure and ground state.", "r²SCAN binds monovalent Cu in oxides too weakly against divalent Cu and the metal, by about 0.1 eV for each Cu atom in our test against measurement. So it makes Cu₂O unstable against CuO and Cu, though the real one is stable.", "Without a U, the gap in r²SCAN+rVV10 of a compound with moments on an open d shell can be several times too narrow.", "r²SCAN+rVV10 can choose the wrong magnetic order, or give one to a crystal that really has none."], "values": {"mean_charges_e": {"Cu": 1.26, "V": 2.14, "Se": 2.1, "O": -1.09}, "charges_of_unlike_sites_e": {"O1": -1.17, "O2": -1.1, "O3": -1.12, "O4": -1.13, "O5": -1.13, "O6": -1.09, "O7": -0.87}, "mean_basin_volumes_Å3": {"Cu": 9.8, "V": 7.3, "Se": 15.3, "O": 13.6}}, "structure": {"cell": {"a": 7.865, "b": 8.826, "c": 8.415, "beta": 101.04}, "sites": [["Cu", "4e", 0.1323, 0.1231, 0.4836], ["V", "4e", 0.2005, 0.5068, 0.4454], ["Se", "4e", 0.1771, 0.673, 0.785], ["Se", "4e", 0.383, 0.2305, 0.2506], ["O", "4e", 0.0587, 0.595, 0.6103], ["O", "4e", 0.0822, 0.5923, 0.9325], ["O", "4e", 0.0839, 0.6534, 0.2748], ["O", "4e", 0.2286, 0.181, 0.0787], ["O", "4e", 0.2772, 0.1028, 0.7702], ["O", "4e", 0.3349, 0.1074, 0.3873], ["O", "4e", 0.365, 0.6109, 0.5179]], "relaxed_in": "r²SCAN+rVV10", "starting_structure": "a measured one from the Crystallography Open Database"}, "ground_state": {"method": "r²SCAN+rVV10", "program": "our DFT code", "energy_above_hull_meV_per_atom": 15, "magnetic_order": "antiferromagnetic"}, "run_times": {"this_property": ["Our DFT code, r²SCAN+rVV10 single point with Bader charges (88 atoms, 36 k-points, spin-polarised): 6.2 min on 16 vCPUs (AMD EPYC)."]}}